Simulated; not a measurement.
{"formula": "Ba6Rh2PdAg", "space_group": "R3", "property": "relaxed structure and formation energy", "method": {"name": "r²SCAN", "program": "dft", "known_error": "On alloys and other crystals with few anions or none in our tests, it missed measured formation enthalpies by 0.05 eV per atom and volumes by 1.5% on average. Its competing phases and elements may have used any of our builds. Put on one zero, their energies agreed within 0.13 meV per atom in nine of ten, but about one magnetic run in fifty ended in another state."}, "notes": ["A learned potential took the relaxation's first steps, and DFT finished it. No distortion of lower symmetry was looked for, except any that an order of spins or orbitals brings, so the crystal may be unstable against one.", "The hull is built from a list of measured and predicted phases of these elements, in the same method. Most of those were relaxed by a learned potential and then loosely by DFT, which in a few left the potential's cell as it was.", "In our tests the cohesive energies of 22 transition metals missed by 0.4 eV per atom on average, and a compound carries its elements' errors in proportion.", "The states at the Fermi level are averaged over about 0.1 eV.", "A label such as Ba1 counts that element's sites, in the structure's order.", "The formation energy is relative to bcc Ba, fcc Rh, fcc Pd (ferromagnetic in r²SCAN, unlike the real metal; the moments lower that metal by about 10 meV per Pd atom) and fcc Ag.", "Our list of phases has no other structure of this formula, so none was compared."], "structure": {"cell": {"a": 7.94, "c": 21.698}, "sites": [["Ba", "9b", 0.0024, 0.3605, 0], ["Ba", "9b", 0.0106, 0.6213, 0.5038], ["Rh", "3a", 0, 0, 0.2442], ["Rh", "3a", 0, 0, 0.7416], ["Pd", "3a", 0, 0, 0.9346], ["Ag", "3a", 0, 0, 0.4407]], "relaxed_in": "r²SCAN", "before_relaxation": {"source": "a calculated one from the Alexandria database", "space_group": "R3", "cell": {"a": 8.008, "c": 21.994}, "sites": [["Ba", "9b", 0.0004, 0.3534, 0], ["Ba", "9b", 0.0078, 0.6263, 0.5035], ["Rh", "3a", 0, 0, 0.2513], ["Rh", "3a", 0, 0, 0.7462], ["Pd", "3a", 0, 0, 0.9299], ["Ag", "3a", 0, 0, 0.4349]]}}, "values": {"formation_energy_eV_per_atom": -0.236, "energy_above_hull_meV_per_atom": 71, "cohesive_energy_eV_per_atom": 3.24, "band_gap_eV": 0.0, "states_at_fermi_level_per_eV_per_atom": 0.68, "unenhanced_sommerfeld_coefficient_mJ_per_K2_per_mol_of_atoms": 1.61, "density_g_per_cm3": 5.23, "volume_Å3_per_atom": 39.48, "magnetic_order": "none", "dimensions_of_bonding": 3, "is_polar": true, "nearest_neighbours_Å": {"Ba–Rh": 3.0, "Ba–Pd": 3.19, "Ba–Ag": 3.34}, "neighbours": {"Ba1": "2 Rh at 3.04 and 3.19 Å, 1 Pd at 3.19 Å and 1 Ag at 3.44 Å", "Ba2": "2 Rh at 3.00 and 3.17 Å, 1 Pd at 3.20 Å and 1 Ag at 3.34 Å", "Rh1": "6 Ba (3 at 3.00 and 3 at 3.19 Å) [octahedron, angles 86 to 94°]", "Rh2": "6 Ba (3 at 3.04 and 3 at 3.17 Å) [octahedron, angles 82 to 94°]", "Pd": "6 Ba (3 at 3.19 and 3 at 3.20 Å) [octahedron, angles 81 to 102°]", "Ag": "6 Ba (3 at 3.34 and 3 at 3.44 Å) [octahedron, angles 79 to 104°]"}, "lowest_mixture_of_other_formulas": [{"formula": "Ba3Rh", "space_group": "C2/m", "share_of_atoms": 0.5, "formation_energy_eV_per_atom": -0.224, "structure_is_by_analogy": true}, {"formula": "BaPd", "space_group": "P6_3/mmc", "share_of_atoms": 0.2, "formation_energy_eV_per_atom": -0.589, "structure_is_from": "the Materials Project"}, {"formula": "BaAg2", "space_group": "P6/mmm", "share_of_atoms": 0.15, "formation_energy_eV_per_atom": -0.291, "structure_is_from": "the Materials Project"}, {"formula": "BaRh", "space_group": "R-3m", "share_of_atoms": 0.15, "formation_energy_eV_per_atom": -0.223, "structure_is_from": "Alexandria"}], "energy_above_that_mixture_meV_per_atom": 71}, "notes_on_the_results": {"notes": ["The BaAg₂ in the mixture lies 7 meV per atom below a measured form, which is in space group Imma (COD 2009180).", "No lower state came from starting with parallel spins."]}, "run_times": {"relaxation_and_ground_state": ["The learned potential PET-MAD, first guess at the structure, which DFT may not use (10 atoms): 16 s on 4 vCPUs (AMD EPYC).", "r²SCAN single point, 2 runs (10 atoms): 18 s (98 k-points, light settings) and 49 s (3×3×3 k-mesh, spin-polarised) on 4 vCPUs (AMD EPYC).", "r²SCAN single point, 2 runs (10 atoms, 98 k-points, spin-polarised, light settings): 15 s each on 16 vCPUs (AMD EPYC).", "r²SCAN relaxation, 2 runs (10 atoms): 19 s (100 k-points, 6 steps) and 23 s (245 k-points, 4 steps) on 16 vCPUs (AMD EPYC).", "r²SCAN single point with band energies (10 atoms, 5×5×5 k-mesh, bands at 112 k-points): 25 s on 16 vCPUs (AMD EPYC).", "Together these used 31 vCPU-minutes."]}}